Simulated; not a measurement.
{"formula": "K2CeDySe4", "space_group": "P2/m", "property": "band gap", "method": {"name": "HSE06, without phonons or spin–orbit coupling", "program": "our DFT code", "known_error": "We have no test on such magnets, and in our tests on 44 magnetic insulators of 3d metals HSE06 missed the measured gap by 0.7 eV on average."}, "notes": ["The least direct gap is taken within one spin.", "Real 4f levels can lie within the gap, and absorb light below it.", "Coordinates of k are in the reciprocal axes of the conventional cell.", "The remaining notes are on the crystal's structure and ground state.", "Dy is calculated as trivalent, with its 4f electrons held in the core, so their moment and levels are left out. Its PAW file is pslibrary's, regenerated with an added f projector that was set by agreement with VASP.", "r²SCAN leaves the 4f electron of trivalent Ce at the Fermi level, which can make an insulator a metal. A partly filled 4f shell has several states in r²SCAN, and a calculation can end in one that is up to 0.1 eV per atom above the lowest.", "r²SCAN+rVV10 can choose the wrong magnetic order, or give one to a crystal that really has none."], "caution": "The crystal's structure or ground state is in some doubt; see the notes after the results.", "structure": {"cell": {"a": 7.394, "b": 4.264, "c": 7.937, "beta": 108.03}, "sites": [["K", "1a", 0, 0, 0], ["K", "1e", 0.5, 0.5, 0], ["Ce", "1f", 0, 0.5, 0.5], ["Dy", "1g", 0.5, 0, 0.5], ["Se", "2m", 0.2469, 0, 0.7124], ["Se", "2n", 0.2724, 0.5, 0.2914]], "relaxed_in": "r²SCAN+rVV10", "starting_structure": "a calculated one from the Alexandria database"}, "values": {"band_gap_eV": 2.78, "gap_type": "between opposite spins", "valence_top_at": "Γ", "conduction_bottom_at": "zone-boundary point k = (0.5, 0.5, −0.5)", "least_direct_gap_eV": 2.81, "least_direct_gap_at": "Γ"}, "ground_state": {"method": "r²SCAN+rVV10", "program": "our DFT code", "energy_above_hull_meV_per_atom": 7, "band_gap_eV": 0.84, "magnetic_order_without_the_4f_moments_of_Dy": "ferromagnetic", "kind_of_order_is_decided_in_this_method": false}, "notes_on_the_results": {"notes": ["The valence top is in the minority spin, and the conduction bottom in the other.", "The remaining notes are on the crystal's structure and ground state.", "The magnetic order is undecided, since the lowest states are too close to rank with confidence.", "The gap depends on the order: in r²SCAN+rVV10 and on the same k-points, another state, with opposed spins and no net moment, has a gap that is 0.07 eV wider."]}, "run_times": {"this_property": ["Our DFT code, HSE06 single point with band energies (8 atoms, 45 k-points, bands at 7 k-points, spin-polarised): 3.7 min on 16 vCPUs (AMD EPYC)."]}}